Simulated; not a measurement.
{"formula": "La3ThN4", "space_group": "Cmmm", "property": "Bader charges", "method": {"name": "r²SCAN, with Bader's analysis of the density", "program": "our DFT code", "known_error": "In our tests on over 100 crystals, our DFT code's and VASP's mean charges of an element differed by 0.01 e in the median, and by about 0.3 e at most, in perchlorates, where our DFT code's match a calculation with all the electrons."}, "notes": ["Sites are numbered by element in the order of the structure's list, and are given only where an element's atoms differ by 0.05 e or more.", "A Bader charge is not an oxidation state: in a salt it's usually smaller, and in an alloy it also counts how the atoms share the space.", "Our own script averages the atoms' charges, and gives any maximum of the density on a bond between two like atoms of a non-metal or metalloid to those atoms.", "Electrons between the atoms, as in an electride, count as an atom's unless the density has a maximum there.", "The values leave out spin–orbit coupling."], "caution": "The crystal's structure or ground state is in some doubt; see the notes after the results.", "values": {"mean_charges_e": {"La": 1.72, "Th": 2.24, "N": -1.85}, "charges_of_unlike_sites_e": {"La1": 1.68, "La2": 1.74}, "mean_basin_volumes_Å3": {"La": 20.2, "Th": 19.9, "N": 16.3}}, "structure": {"cell": {"a": 7.452, "b": 10.519, "c": 3.722}, "sites": [["La", "2a", 0, 0, 0], ["La", "4f", 0.25, 0.25, 0.5], ["Th", "2b", 0.5, 0, 0], ["N", "4h", 0.2653, 0, 0.5], ["N", "4i", 0, 0.2596, 0]], "relaxed_in": "r²SCAN", "starting_structure": "a calculated one from the Alexandria database"}, "ground_state": {"method": "r²SCAN", "program": "our DFT code", "energy_above_hull_meV_per_atom": 7, "magnetic_order": "none"}, "notes_on_the_results": {"notes": ["The remaining notes are on the crystal's structure and ground state.", "The crystal lies 7 meV per atom above another structure of this formula, one built by analogy with a form of La₃UN₄, in space group P2/c."]}, "run_times": {"this_property": ["Our DFT code, r²SCAN single point with Bader charges (8 atoms, 600 k-points): 51 s on 4 vCPUs (Intel Xeon)."]}}